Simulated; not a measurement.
{"material": "amorphous Sb₁₉Te₄₂Se₃₉", "family": "infrared chalcogenide glasses", "design": {"base": "Te", "second": "Sb", "second_percent": 19, "third": "Se", "third_percent": 39, "fourth": null, "fourth_percent": 0}, "nominal_atomic_percent": {"Sb": 19.0, "Se": 39.0, "Te": 42.0}, "method": "One cell of this glass, which learned potentials quenched from the melt and DFT then relaxed. One cell's values scatter about the glass's. The melts were cooled under a load, which was chosen to bring six trial glasses near their measured densities. So fast a quench leaves more disorder than a real glass has, and the composition may really crystallise or unmix. VASP then calculated the cells in r²SCAN+rVV10 at one k-point, without spin. A cell counts as relaxed if no force is over 0.15 eV/Å. A learned potential proposes how the ions follow a strain or a field, and directions in which it slides are pinned. That can leave one cell's modulus a fifth too high. The moduli are Voigt's averages, an upper bound. Neighbours are counted within 0.4 Å of the sum of their covalent radii but not across four-membered rings, and their means are over the atoms. The mean bond length averages each kind of bond's median. The formation energy is from the elements' crystals and molecules, whose runs had their own cutoff and k-meshes, with no correction. The electrons' responses are plain r²SCAN's. The spectrum is of independent electrons on a finer mesh, with the empty bands raised by HSE06's shift. Tauc's line is fitted where α is 100,000 to 400,000 per cm. The index is at 1550 nm, from that spectrum alone. The index leaves out the defects' absorption, below the Tauc gap or under 0.25 eV in r²SCAN. A nearly gapless cell's index can be a fifth from the others'.", "check_against_measurements": {"summary": "Against measurements on chalcogenide films and glasses, this method's mean error, and its root-mean-square error in a change, were: density 3% low and 4% (32 cases, and 1 with no value); Young's modulus 14% low and 20% (32 cases); index 7% high and 11% (18 cases); dielectric constant κ 4% high and 24% (8 cases, and 2 with no value); Tauc gap 22% low and 29% (27 cases). Over amorphous materials of all sorts, they were 1% high and 2% for 50 bond lengths, and 1% high and 13% for 53 coordination numbers. Between like materials the Tauc gap did no better than predicting no change. There were too few cases to judge dielectric constant κ. No formation energy or thermal conductivity was compared.", "properties": {"density": {"bar": "met", "least_change_taken_as_resolved": "10%"}, "Young's modulus": {"bar": "missed, with an error in a change of 20%, against a bar of 13% and 44% for predicting no change", "least_change_taken_as_resolved": "22%"}, "refractive index": {"bar": "missed, with an error in a change of 11%, against a bar of 3.5% and 22% for predicting no change", "least_change_taken_as_resolved": "13%"}, "mean bond length": {"bar": "missed, with an error in a change of 2.7% among films, against a bar of 2% and 22% for predicting no change", "least_change_taken_as_resolved": "4%"}, "mean coordination number": {"bar": "missed, with an error in a change of 13% (15% among films), against a bar of 10% and 69% for predicting no change", "least_change_taken_as_resolved": "17%"}}, "failed": {"Tauc gap, between like materials": "an error in a change of 29%, against a bar of 9% and 24% for predicting no change"}}, "atoms_in_the_cell": {"Sb": 20, "Se": 40, "Te": 43}, "density_g_per_cm3": 5.443, "youngs_modulus_gpa": 23.332, "mean_coordination": 2.427, "mean_bond_length_angstrom": 2.718, "formation_energy_ev_per_atom": -0.016, "bulk_modulus_gpa": 17.198, "shear_modulus_gpa": 9.158, "failures": [], "structure_from_the_learned_potential": {"cubic_cell_side_angstrom": 14.893, "positions_angstrom": {"Sb": [[13.862, 1.706, 2.358], [2.554, 0.122, 2.501], [7.06, 14.78, 10.802], [2.026, 3.235, 0.272], [6.27, 7.0, 8.911], [3.885, 6.554, 0.836], [3.661, 14.207, 6.758], [12.466, 14.844, 11.018], [11.572, 11.453, 13.137], [6.625, 7.407, 3.868], [0.583, 12.124, 6.368], [14.769, 14.758, 14.114], [10.794, 11.981, 1.893], [5.912, 0.858, 14.346], [9.628, 2.523, 14.336], [1.156, 14.39, 9.966], [3.067, 9.109, 8.747], [5.043, 8.57, 12.278], [10.86, 1.87, 7.882], [6.707, 11.003, 9.527]], "Se": [[12.082, 14.506, 13.699], [4.623, 4.052, 1.046], [1.355, 2.597, 3.038], [7.101, 6.809, 1.353], [10.088, 5.989, 0.857], [14.642, 14.111, 1.836], [8.148, 3.965, 3.979], [13.025, 1.13, 5.017], [10.147, 13.511, 5.46], [10.435, 5.904, 9.176], [6.123, 13.408, 8.56], [3.78, 7.012, 3.396], [7.873, 12.233, 11.681], [12.912, 4.598, 2.968], [2.508, 12.287, 8.26], [7.84, 2.812, 1.171], [9.303, 11.767, 14.614], [5.868, 10.1, 14.235], [2.017, 10.643, 4.655], [2.86, 0.659, 14.801], [10.637, 1.734, 10.484], [3.728, 6.857, 9.91], [14.325, 2.423, 14.536], [14.396, 8.73, 6.974], [1.564, 5.464, 7.182], [1.439, 14.407, 5.348], [4.609, 12.311, 5.219], [4.788, 1.75, 5.19], [7.319, 8.232, 11.016], [4.931, 14.415, 12.242], [8.315, 0.465, 13.296], [11.635, 4.421, 7.735], [13.137, 12.055, 4.499], [12.896, 11.165, 0.651], [4.403, 10.705, 10.883], [1.245, 5.958, 0.882], [5.457, 9.664, 3.329], [14.651, 1.35, 11.427], [8.785, 9.014, 4.549], [5.146, 0.793, 3.106]], "Te": [[4.096, 4.998, 6.913], [13.115, 11.596, 9.022], [12.268, 4.782, 0.206], [7.163, 12.693, 5.736], [6.377, 13.115, 1.058], [14.669, 5.452, 11.894], [13.772, 14.283, 8.176], [11.44, 8.578, 12.55], [9.179, 7.404, 7.352], [4.265, 4.273, 4.264], [11.708, 8.147, 3.966], [2.27, 1.749, 8.606], [2.609, 3.839, 12.324], [7.647, 11.084, 3.367], [5.298, 3.61, 13.058], [1.983, 9.406, 0.915], [8.778, 4.922, 12.786], [11.634, 10.929, 6.522], [9.132, 0.343, 3.884], [0.663, 7.732, 13.797], [14.56, 2.827, 8.5], [9.624, 9.943, 8.659], [10.213, 12.36, 10.477], [1.138, 9.936, 11.791], [5.484, 9.195, 7.224], [8.031, 1.707, 7.301], [5.714, 2.688, 10.365], [14.137, 3.289, 5.8], [14.298, 12.067, 11.808], [7.696, 4.318, 6.523], [3.857, 12.348, 1.788], [14.678, 7.061, 9.513], [8.003, 9.073, 0.28], [12.298, 8.67, 9.945], [11.203, 8.298, 1.255], [11.874, 4.932, 12.126], [10.498, 2.8, 4.268], [14.771, 10.493, 3.154], [10.834, 14.853, 1.636], [14.105, 6.784, 3.541], [8.16, 4.093, 10.182], [2.567, 11.568, 14.194], [1.756, 7.905, 6.212]]}}, "structure_relaxed_by_dft": {"cubic_cell_side_angstrom": 15.008, "positions_angstrom": {"Sb": [[14.003, 1.666, 2.389], [2.594, 15.0, 2.66], [7.112, 14.85, 10.844], [2.237, 3.124, 0.341], [6.228, 7.074, 9.083], [3.914, 6.505, 0.657], [3.738, 14.04, 6.688], [12.473, 14.98, 11.194], [11.505, 11.07, 13.312], [6.825, 7.344, 3.959], [0.441, 12.115, 6.297], [14.898, 0.007, 14.111], [10.94, 11.985, 2.009], [6.086, 0.981, 14.43], [9.682, 2.644, 14.268], [1.098, 14.525, 10.017], [3.017, 9.22, 8.823], [4.967, 8.694, 12.414], [10.922, 1.857, 8.025], [6.67, 11.11, 9.701]], "Se": [[12.267, 14.962, 13.861], [4.722, 4.024, 1.024], [1.52, 2.528, 2.994], [7.064, 6.807, 1.381], [10.119, 5.785, 1.053], [14.811, 14.269, 1.773], [8.382, 4.075, 4.218], [13.314, 1.215, 5.015], [10.233, 13.578, 5.61], [10.623, 5.968, 9.162], [6.072, 13.443, 8.686], [3.452, 7.21, 3.17], [7.881, 12.413, 11.925], [13.267, 4.787, 3.063], [2.455, 12.326, 8.204], [8.061, 2.741, 1.158], [9.445, 11.78, 14.802], [5.848, 10.207, 14.365], [1.968, 10.863, 4.486], [3.064, 0.589, 0.111], [10.714, 1.836, 10.642], [3.674, 6.946, 9.954], [14.705, 2.584, 14.626], [14.584, 9.076, 6.87], [1.523, 5.694, 7.082], [1.463, 14.489, 5.344], [4.756, 12.132, 5.27], [4.529, 2.011, 5.389], [7.252, 8.262, 11.215], [5.041, 14.635, 12.365], [8.448, 0.531, 13.311], [11.639, 4.404, 7.726], [13.174, 12.065, 4.514], [13.003, 11.453, 0.472], [4.325, 10.835, 11.021], [1.384, 5.692, 0.756], [4.932, 9.047, 3.466], [14.719, 1.362, 11.431], [8.641, 9.126, 4.452], [5.069, 0.744, 3.528]], "Te": [[4.03, 5.198, 6.957], [13.169, 11.724, 9.163], [12.388, 4.659, 0.651], [7.44, 12.777, 5.572], [6.371, 13.4, 1.133], [14.968, 5.679, 11.752], [13.85, 14.364, 8.222], [11.777, 7.955, 12.517], [9.213, 7.457, 7.423], [4.274, 4.407, 4.335], [11.82, 8.241, 3.754], [2.257, 1.749, 8.709], [2.698, 3.128, 12.495], [7.683, 11.3, 3.223], [5.372, 3.728, 12.928], [2.036, 9.522, 0.97], [8.577, 4.985, 12.869], [11.518, 10.993, 6.696], [9.335, 0.462, 4.044], [0.707, 7.981, 13.772], [14.728, 2.937, 8.502], [9.631, 9.965, 8.788], [10.235, 12.454, 10.813], [1.146, 10.137, 12.058], [5.524, 9.352, 7.412], [8.101, 1.699, 7.403], [5.811, 2.782, 10.306], [14.644, 3.31, 5.78], [14.174, 12.14, 11.991], [7.731, 4.329, 6.686], [3.986, 12.355, 1.991], [14.878, 7.321, 9.451], [7.937, 9.107, 0.376], [12.441, 8.75, 9.945], [11.002, 8.221, 1.132], [12.215, 5.183, 11.986], [10.722, 2.872, 4.472], [14.78, 10.527, 3.07], [10.893, 14.881, 1.759], [14.316, 7.198, 3.167], [8.254, 4.283, 10.236], [2.571, 11.798, 14.527], [1.822, 8.179, 6.154]]}}, "run_times": ["melt and quench on a learned NEP in LAMMPS, and an anneal on PET-MAD-S 1.6, 6 runs (97 to 103 atoms): 653 to 1,176 s each on 4 vCPUs (AMD EPYC, Intel Xeon).", "r²SCAN+rVV10 relaxation in VASP, 6 runs (97 to 103 atoms): 767 to 2,526 s each on 16 vCPUs (AMD EPYC).", "r²SCAN response to a field in VASP, with no result, 3 runs: 110 to 139 s each on 16 vCPUs (AMD EPYC).", "r²SCAN+rVV10 elastic constants in VASP, 6 runs (97 to 103 atoms): 1,019 to 1,928 s each on 16 vCPUs (AMD EPYC, Intel Xeon).", "HSE06 levels in VASP, 4 runs (97 to 103 atoms): 223 to 325 s each on 16 vCPUs (AMD EPYC, Intel Xeon).", "r²SCAN optical spectrum in VASP, 4 runs (97 to 103 atoms): 549 to 989 s each on 16 vCPUs (AMD EPYC, Intel Xeon).", "r²SCAN response to a field in VASP (103 atoms): 3,293 s on 16 vCPUs (AMD EPYC).", "r²SCAN+rVV10 force constants in VASP (103 atoms): 658 s on 16 vCPUs (AMD EPYC)."]}